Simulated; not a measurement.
{"fragment": "RuH2(PF3)4", "formula": "RuP4H2F12", "covered_by": "H*, 22 in the cell, or 13.6 a nm²", "face": "RuAl(100)", "about": "Part of a network of reactions for the thermal atomic layer deposition of RuAl on itself. The slab was cut from the crystal at rev-vdW-DF2's lattice (a = 2.993 Å), and is 8.8 Å thick, with its lowest 57% of atoms held and Al outermost. In rev-vdW-DF2 it had the lowest surface energy of 8 endings of 5 low-index faces that aren't polar, each in its smallest cell, at chemical potentials midway between those of the film's equilibria with its two neighbouring solids. In rev-vdW-DF2's tests of this slab with Cl, CO and an adatom, a finer k-mesh than the energies' moved an energy of adsorption by up to 0.02 eV (0.9%), a wider cell (where the site was the same) by 0.02 eV (0.9%), and more held layers by 0.02 eV (1.2%), where the percentages are of those energies' mean size.", "method": "Plane-wave PAW DFT in our DFT code. rev-vdW-DF2 made the structures and vibrations, from starts that learned potentials proposed, and r²SCAN+rVV10, optB88-vdW and RPBE are single points on those structures. optB88-vdW is close kin to rev-vdW-DF2, so their agreement shows little. RPBE has no dispersion, so it binds large fragments too weakly, to the slab and to each other. A star marks what is adsorbed. Energies are electronic, with no zero-point energy unless they say so. PET-MAD ran with D3 dispersion. The slab is Al72Ru54, with its lowest 72 atoms held, in a cell of 1.61 nm² by 32.5 Å, with a dipole correction. Its k-mesh is 2×2 shifted for structures and 3×3 for energies, which are extrapolated from a Gaussian smearing of 0.2 eV. Each energy had a search for lower electronic states. rev-vdW-DF2's also tested for a magnet, and the other methods have spin only where it found one. In a bond or a structure the slab's atoms are marked (s) and the layer's (l), and z is from the slab's highest atom under the layer alone. Atoms count as bonded within 1.22 times the sum of their covalent radii plus 0.1 Å, and hollows of different stacking aren't told apart. Wavenumbers are with the slab held still, so by the reduced mass the stretch of a bond to one of its atoms is too low, by up to about half where that atom is much the lighter. The layer is held still too, so the stretch of a heavy atom's bond to one of its light atoms can be several times too low. The layer's copies are spectators, and whatever the equation names is added to them. Every structure has that same count, which stay whole on the slab but are arranged anew, and its energy is taken against the layer alone, as its own search arranged it, which needn't be the lowest way. What is added can squeeze the spectators into the rest of a small cell, which can cost more than on a wide face at this coverage. Only a metal atom that is added, bare or in a complex, may bond to spectators, and not if one of its ligands is their like. Any other bond to one counts as another species, and so as another step. Whether such a layer would form, or last at a process's temperature, isn't tested here.", "the_layer_alone_in_rev-vdW-DF2": {"copies_by_their_bonds": {"H to 1 Ru": 13, "H to 1 Al": 9}}, "known_errors": ["Against 9 binding energies of H, O and small molecules on Ru, Rh and Ir, derived from measurements, the mean absolute error was 0.33 eV (29% of the mean size) in rev-vdW-DF2, 0.49 (43%) in r²SCAN+rVV10, 0.33 (29%) in optB88-vdW and 0.29 (25%) in RPBE. In rev-vdW-DF2, all of them were too strong. RPBE's error is mostly that of NH₃ and two alkanes, which it binds too weakly or not at all. In rev-vdW-DF2, 7 differences between them of over 0.2 eV (0.61 on average) were 25% off, and 100% had the right sign. So rev-vdW-DF2 missed our pass mark (0.2 eV and 25%, with differences under 50% off and 85% right in sign). Trends between faces are barely tested. No measured case had a halogen, a precursor or a large ligand, or was on Mo or a compound.", "In all 26 whole reactions that were checked against tabulated enthalpies (of metal halides, carbonyls and RuO₄), all four methods put the way from the gaseous precursor to the film too far uphill, by a mean 1.6 to 1.9 eV a molecule (47% to 57% of the mean size). Their spread doesn't show this error, and how it's shared among the steps is unknown.", "That check is of clean faces. Among spectators only two values were checked, water's binding among O on Ru and CO's barrier to burning among O on Rh (with 0.44 of a layer, against the measured 0.5), and the mean absolute error was 0.18 eV (20% of the mean size) in rev-vdW-DF2, 0.33 (37%) in r²SCAN+rVV10, 0.18 (21%) in optB88-vdW and 0.27 (30%) in RPBE. These are too few for a pass.", "A lower arrangement may exist. A fragment that is no step's reactant has seldom had such a start.", "Of 161 random states and tops on covered faces, a search twice as long from another seed found one lower by over 0.1 eV for 29 (18%), by 1.12 eV at most, and only a higher one for 25. It found one for 1 of the 2 that had none.", "In 14 random cases with no spin in the narrower cells, VASP's r²SCAN+rVV10 gave the saddles' heights over their two ends within 0.008 eV of this program's on average (1.0% of their mean size), and 0.04 eV at worst."], "search": "The learned potential PET-MAD relaxed 56 starts, and then 32 changes to the lowest. The starts brought the free molecule down onto the layer or into a hole in it, or took its poses from the clean face, so a lower form may lie behind a barrier. One more had DFT's state on the clean face, held while the spectators settled. Some were set aside, as it broke up (11 starts). Another learned potential relaxed the lowest again. DFT relaxed 6 of the proposed structures.", "reaction": "RuH2(PF3)4(g) → RuH2(PF3)4*", "its_energy_eV": {"covered": {"rev-vdW-DF2": -1.43, "r²SCAN+rVV10": -1.54, "optB88-vdW": -1.78, "RPBE": 0.01, "range": "1.79 eV, 150% of their mean size (0.35 eV without RPBE)", "signs": "too near zero to tell"}}, "in_rev-vdW-DF2": {"bonded": "F to 1 Al (×2)", "bonds_to_the_slab_Å": {"F5–Al(s)": [2.29], "F12–Al(s)": [2.27]}, "own_bonds_Å": {"Ru1–P3": 2.27, "F2–P3": 1.57, "P3–F4": 1.56, "P3–F5": 1.62, "Ru1–P7": 2.25, "F6–P7": 1.57, "P7–F8": 1.57, "P7–F9": 1.57, "Ru1–P11": 2.25, "F10–P11": 1.56, "P11–F12": 1.6, "P11–F13": 1.56, "Ru1–P15": 2.25, "F14–P15": 1.58, "P15–F16": 1.57, "P15–F17": 1.57, "Ru1–H18": 1.64, "Ru1–H19": 1.71}, "bader_charge_e": -0.26, "bader_charges_e": {"Ru1": 0.18, "F2": -0.78, "P3": 2.35, "F4": -0.78, "F5": -0.85, "F6": -0.79, "P7": 2.42, "F8": -0.79, "F9": -0.78, "F10": -0.78, "P11": 2.45, "F12": -0.85, "F13": -0.78, "F14": -0.82, "P15": 2.43, "F16": -0.78, "F17": -0.81}, "work_function_eV": {"the_layer_alone": 5.13, "with_it": 4.38}, "wavenumbers_cm-1": "15 20 20 27 37 41 44 50 56 62 68 72 74 81 87 169 174 176 204 205 207 209 211 217 275 285 292 327 338 339 345 360 365 369 377 474 476 484 503 541 599 672 696 721 746 798 823 838 842 853 862 866 876 894 900 1581 1929", "to_the_nearest_spectators_Å": ["F12–H(l) 2.61", "F12–H(l) 2.64", "F5–H(l) 2.66"], "structure_Å": "Ru1 0.00 0.00 3.54; F2 -0.70 -3.23 3.92; P3 -1.29 -1.86 3.43; F4 -2.67 -1.92 4.15; F5 -1.79 -2.41 1.99; F6 -1.23 0.75 6.54; P7 0.01 0.12 5.79; F8 0.14 -1.20 6.63; F9 1.15 0.95 6.49; F10 -1.33 2.93 4.08; P11 -1.61 1.57 3.37; F12 -1.96 2.15 1.92; F13 -3.05 1.32 3.88; F14 2.28 -2.26 2.62; P15 2.04 -0.92 3.43; F16 2.77 -1.34 4.76; F17 3.19 -0.07 2.80; H18 0.91 1.37 3.47; H19 0.14 0.06 1.84; Al(s) -1.76 -2.21 -0.30; Al(s) -1.76 1.91 -0.32; H(l) -1.81 4.10 0.19; H(l) -3.94 1.97 0.19; H(l) -1.81 -4.39 0.22"}, "notes": ["So that value says nothing of the layer's effect, and isn't given."], "doubts": ["Some of these results are doubtful; see the notes after them."], "notes_on_the_results": {"doubts": ["In rev-vdW-DF2 1 of 6 starts of RuH2(PF3)4* didn't stay as they were. The lowest of those became RuH2(PF2)2(PF3)2* + 2 F*, 1.98 eV below the given state, which may be short-lived.", "On PET-MAD 11 of 56 starts of RuH2(PF3)4* broke up, so it may split where it reaches the slab, as most of those starts put it in a ready hole in the layer. Its state is only the lowest that stayed whole."]}, "run_times": ["a search for a fragment's layers with the learned potential PET-MAD (164 atoms): 2,407 s on 16 vCPUs (Intel Xeon).", "anneals by molecular dynamics, and relaxations with a learned potential, and not DFT (148 atoms): 83 s on one shared H100.", "relaxations with a learned potential, and not DFT, 2 runs (148 to 167 atoms): 1 to 2 s each on one shared H100.", "rev-vdW-DF2 relaxation of a slab in our DFT code, 10 runs (148 to 167 atoms): 71 to 1,377 s each on 16 vCPUs (AMD EPYC, Intel Xeon).", "rev-vdW-DF2 single point on a slab in our DFT code, with a search for lower electronic states, 3 runs (148 atoms): 60 to 1,121 s each on 16 vCPUs (AMD EPYC, Intel Xeon).", "a search for a fragment's poses with the learned potential PET-MAD (145 atoms): 1,086 s on 16 vCPUs (AMD EPYC).", "a search for a fragment's poses among spectators with the learned potential PET-MAD (167 atoms): 1,010 s on 16 vCPUs (Intel Xeon).", "a search for spectators' places around a held fragment with the learned potential PET-MAD (167 atoms): 221 s on 16 vCPUs (Intel Xeon).", "r²SCAN+rVV10 single point on a slab in our DFT code, with a search for lower electronic states, 2 runs (148 to 167 atoms): 607 to 1,021 s each on 16 vCPUs (Intel Xeon).", "optB88-vdW single point on a slab in our DFT code, with a search for lower electronic states, 2 runs (148 to 167 atoms): 77 to 175 s each on 16 vCPUs (AMD EPYC, Intel Xeon).", "RPBE single point on a slab in our DFT code, with a search for lower electronic states, 2 runs (148 to 167 atoms): 62 to 101 s each on 16 vCPUs (AMD EPYC).", "a run of our DFT code that needed more memory (167 atoms): 306 s on 16 vCPUs (AMD EPYC).", "rev-vdW-DF2 single point on a slab in our DFT code, with a search for lower electronic states (167 atoms): 188 s on 32 vCPUs (AMD EPYC).", "rev-vdW-DF2 force constants of an adsorbate by finite differences in our DFT code, 4 runs (167 atoms): 759 to 1,323 s each on 16 vCPUs (AMD EPYC, Intel Xeon)."]}